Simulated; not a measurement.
{"formula": "Li4RhTiO6", "space_group": "C2", "property": "effective masses", "method": {"name": "r²SCAN without spin–orbit coupling or phonons, as the bare bands' conductivity masses, averaged over each edge's carriers at 300 K", "program": "The DFT code and BoltzTraP2 26.3.1"}, "notes": ["A carrier's mass is the harmonic mean over directions.", "The distance to the next band is the least at one k-point, among the states within 0.1 eV of the edge.", "The moments are held in their order, which a real crystal may have lost at 300 K. Another order, even of nearly the same energy, can halve or double a heavy mass.", "Values are capped at 50 mₑ. A heavier mass is only rough, and the interpolation's noise can make it far too light.", "The remaining notes are on the crystal's structure and ground state.", "r²SCAN can choose the wrong magnetic order, or give one to a crystal that really has none."], "caution": "Some of these results are doubtful; see the notes after them.", "values": {"electron_mass_mₑ": 14, "electron_masses_by_direction_mₑ": {"along b": 8.4, "along a": 10, "normal to the ab plane": "over 50"}, "electron_density_of_states_mass_mₑ": 9.9, "effective_density_of_conduction_states_at_300_K_per_cm3": 7.8e+20, "distance_to_the_next_conduction_band_of_its_spin_eV": 2.06, "hole_mass_mₑ": 3.6, "hole_masses_by_direction_mₑ": {"at 3° from a": 2.2, "at 3° from the normal to the ab plane": 4.8, "along b": 5.9}, "hole_density_of_states_mass_mₑ": 3.3, "effective_density_of_valence_states_at_300_K_per_cm3": 1.5e+20, "distance_to_the_next_valence_band_of_its_spin_eV": 0.22}, "structure": {"cell": {"a": 5.056, "b": 8.711, "c": 5.105, "beta": 109.79}, "sites": [["Li", "2a", 0, 0, 0], ["Li", "2a", 0, 0.3191, 0], ["Li", "2a", 0, 0.6717, 0], ["Li", "2b", 0, 0.1645, 0.5], ["Rh", "2b", 0, 0.8325, 0.5], ["Ti", "2b", 0, 0.4917, 0.5], ["O", "4c", 0.2275, 0.661, 0.7293], ["O", "4c", 0.2456, 0.4887, 0.2674], ["O", "4c", 0.2446, 0.3397, 0.7369]], "relaxed_in": "r²SCAN", "starting_structure": "a calculated one from the Open Quantum Materials Database"}, "ground_state": {"method": "r²SCAN", "program": "dft", "energy_above_hull_meV_per_atom": 17, "magnetic_order": "antiferromagnetic"}, "notes_on_the_results": {"notes": ["Electrons: 8.42 mₑ along b, 10.3 along a and 180 normal to the ab plane, with a harmonic mean of 13.6. Their density-of-states mass, with all bands and valleys, is 9.91 mₑ. At the edge's own wavevector, the next band of its spin lies 2.19 eV higher. Among the states within 0.1 eV of the edge, that vertical distance falls to about 2.06 eV.", "The gap of these bands, 0.25 eV, is well under HSE06's, 1.67, but HSE06 can overstate the gaps of such compounds, so either may be the nearer.", "The real crystal may be a metal, without these band edges.", "The magnetic cell is twice as large as the crystal's primitive cell. That folds the bands, so the next band can be the same one, brought from another wavevector.", "The remaining notes are on the crystal's structure and ground state.", "Without a U, the gap in r²SCAN of a compound with moments on an open d shell can be several times too narrow.", "The ground state leaves out spin–orbit coupling, which is strong on Rh, and can change or remove the moments, and with them the order and any gap."], "on_the_method": {"known_error": "We have no test on magnets or on bands as narrow as its electrons' and holes', whose masses depend strongly on the functional, and whose real carriers often hop as small polarons."}}, "run_times": {"this_property": ["r²SCAN single point with band energies, 4 runs (24 atoms, 384 k-points, spin-polarised): from 61 s (bands at 78 k-points) to 2.5 min (bands at 320 k-points) on 16 vCPUs (Intel Xeon), summing to 6.9 min.", "BoltzTraP2, band interpolation and Boltzmann transport (24 atoms, 8 bands, 273 irreducible k-points): 5 s on 4 vCPUs (AMD EPYC).", "Together these used 1.8 vCPU-hours."]}}